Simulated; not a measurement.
{"formula": "Li5Si2As4", "space_group": "C2/m", "property": "relaxed structure and formation energy", "method": {"name": "r²SCAN", "program": "dft", "known_error": "On compounds other than oxides and halides in our tests, it missed measured formation enthalpies by 0.06 eV per atom and volumes by 1.6% on average. Its competing phases and elements may have used any of our builds. Put on one zero, their energies agreed within 0.13 meV per atom in nine of ten, but about one magnetic run in fifty ended in another state."}, "notes": ["A learned potential took the relaxation's first steps, and DFT finished it. No distortion of lower symmetry was looked for, except any that an order of spins or orbitals brings, so the crystal may be unstable against one.", "The hull is built from a list of measured and predicted phases of these elements, in the same method. Most of those were relaxed by a learned potential and then loosely by DFT, which in a few left the potential's cell as it was.", "The states at the Fermi level are averaged over about 0.1 eV.", "A label such as Li1 counts that element's sites, in the structure's order.", "The formation energy is relative to bcc Li, diamond Si and black As (not its usual form).", "Our list of phases has no other structure of this formula, so none was compared."], "values": {"formation_energy_eV_per_atom": -0.542, "energy_above_hull_meV_per_atom": 47, "cohesive_energy_eV_per_atom": 3.15, "band_gap_eV": 0.0, "states_at_fermi_level_per_eV_per_atom": 0.07, "unenhanced_sommerfeld_coefficient_mJ_per_K2_per_mol_of_atoms": 0.16, "density_g_per_cm3": 3.17, "volume_Å3_per_atom": 18.58, "magnetic_order": "none", "dimensions_of_bonding": 3, "is_polar": false, "nearest_neighbours_Å": {"Si–As": 2.34, "Li–As": 2.54}, "neighbours": {"Li1": "6 As (2 at 2.54 and 4 at 3.35 Å, the nearest two 180° apart), 2 Si at 2.98 Å and 4 Li at 3.27 Å", "Li2": "5 As (2 at 2.64, 1 at 2.66 and 2 at 3.12 Å) [LiAs₅ square pyramid]", "Li3": "4 As (3 at 2.59 and 1 at 2.61 Å) [LiAs₄, with angles of 87, 102, 112 and 122°]", "Si": "3 As (1 at 2.34 and 2 at 2.36 Å), 1 Si at 2.38 Å and 1 Li at 2.98 Å [SiAs₃, with angles of 99 and 112°]", "As1": "1 Si at 2.34 Å and 6 Li (1 at 2.54, 3 at 2.59 and 2 at 2.64 Å)", "As2": "2 Si at 2.36 Å (99° apart) and 6 Li (2 at 2.61 to 2.66 and 4 at 3.12 to 3.35 Å)"}, "shortest_distances_of_other_pairs_Å": {"Li–Li": 2.88}, "lowest_mixture_of_other_formulas": [{"formula": "Li2SiAs2", "space_group": "P2_12_12_1", "share_of_atoms": 0.568, "formation_energy_eV_per_atom": -0.541, "structure_is_from": "our own calculations"}, {"formula": "Li5SiAs3", "space_group": "P2_1/c", "share_of_atoms": 0.409, "formation_energy_eV_per_atom": -0.689, "structure_is_by_analogy": true}, {"formula": "Si", "share_of_atoms": 0.023}], "energy_above_that_mixture_meV_per_atom": 47}, "structure": {"cell": {"a": 14.728, "b": 3.579, "c": 8.285, "beta": 110.59}, "sites": [["Li", "2a", 0, 0, 0], ["Li", "4i", 0.3016, 0, 0.8655], ["Li", "4i", 0.3162, 0, 0.4606], ["Si", "4i", 0.0163, 0, 0.6515], ["As", "4i", 0.1303, 0, 0.2974], ["As", "4i", 0.3822, 0, 0.207]], "relaxed_in": "r²SCAN", "before_relaxation": {"source": "a calculated one from the Alexandria database", "space_group": "C2/m", "cell": {"a": 14.754, "b": 3.61, "c": 8.329, "beta": 110.61}, "sites": [["Li", "2a", 0, 0, 0], ["Li", "4i", 0.2992, 0, 0.8633], ["Li", "4i", 0.3169, 0, 0.4618], ["Si", "4i", 0.0161, 0, 0.6512], ["As", "4i", 0.1313, 0, 0.2971], ["As", "4i", 0.3813, 0, 0.2054]]}}, "notes_on_the_results": {"notes": ["Through its 6 As, Li1 shares faces with 2 Si, edges with 8 Li, and corners with 14 Li (Li–As–Li 132 to 145°) and 4 Si. Through its 5 As, Li2 shares edges with 10 Li and 1 Si, and corners with 5 Li (Li–As–Li 135 to 143°) and 6 Si. Through its 4 As, Li3 shares edges with 5 Li, and corners with 10 Li (Li–As–Li 87 to 145°) and 5 Si. Through its 3 As, Si shares a face with 1 Li, an edge with 1 Li, and corners with 13 Li and 2 Si (Si–As–Si 99°).", "The relaxed crystal is itself among the listed phases, one from Alexandria.", "No moments survive from a start with parallel spins."]}, "run_times": {"relaxation_and_ground_state": ["The learned potential PET-MAD, first guess at the structure, which DFT may not use (11 atoms): 16 s on 4 vCPUs (AMD EPYC).", "r²SCAN single point, 2 runs (11 atoms): 12 s (160 k-points, light settings) and 18 s (60 k-points, spin-polarised) on 4 vCPUs (Intel Xeon).", "r²SCAN single point, 2 runs (11 atoms): 4 s (160 k-points, spin-polarised, light settings) and 10 s (450 k-points) on 16 vCPUs.", "r²SCAN relaxation (11 atoms, 225 k-points, 6 steps): 42 s on 16 vCPUs (Intel Xeon).", "r²SCAN single point with band energies (11 atoms, 240 k-points, bands at 320 k-points): 6 s on 16 vCPUs (AMD EPYC).", "Together these used 20 vCPU-minutes."]}}